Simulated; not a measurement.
{"defect": "a dangling bond on Ga, backed by two Sb and one O", "place": "0.0 Å into the GaSb from interface 1, the upper cation-terminated (001) face of GaSb under Al₂O₃", "stack": "Al₂O₃ on Ga-terminated GaSb(001)", "series": ["the dangling bonds of one stack, in a stack of Al₂O₃ on Ga-terminated GaSb(001)"], "model": "The clean cell has 256 atoms and is 12.3 × 12.3 Å in the plane. It repeats 16 Å of GaSb and 12 Å of amorphous Al₂O₃, with no vacuum. The cell is a periodic stack of 16 Å of GaSb(001), at its own r²SCAN lattice in the plane, and 12 Å of amorphous Al₂O₃, of about 3.1 g/cm³. The channel's two faces have 34 Ga–O and 3 Ga–H bonds. Three of the crystal's own bonds beside them have opened. The film has just enough oxygen to close every shell. The learned potentials NEP89 and PET-MAD melted the film and cooled it over about 110 ps, with restraints that kept the faces' chosen bonds, the layers and a small dipole, and kept it from crystallising. It was chosen from several such quenches for a clean gap and a weak field in the channel, in r²SCAN. r²SCAN made and undid 12 defects in it, to let it settle, and relaxed its atoms and its period. A real interface has many local structures, and this is only one model.", "method": "Plane-wave PAW DFT in our DFT code, with waves that fade out about a cutoff of 510 eV and end at 561, the one k-point (¼, ¼, ¼) and 0.01 eV of Gaussian smearing. The meta-GGA r²SCAN and the screened hybrid HSE06 each relaxed all the atoms, at a fixed lattice. The learned potential PET-MAD, which knows no charge, relaxed 9 starts near this site and proposed 4 forms. Rough neutral single points, and then the relaxed states' orbitals, suggested which charges could be stable with the Fermi level between about -1.6 and 2.4 eV on HSE06's scale below. No charge past ±4 was tried, nor past ±2 in a cell that differs from the clean one only by an O atom or an added H. r²SCAN relaxed the likeliest forms, and some that were built by rule, with the charge +1, 0 or −1. HSE06 relaxed the lowest of them and further starts, with the charge +1, 0 or −1. Each charge's lowest state was then solved again, in every functional, with a free spin and a search for lower electronic states. A charge counts only if it stays at the defect. Its periodic images are removed by this study's own solution of Komsa and Pasquarello's model, with a Gaussian charge and a fitted dipole between layers of calculated permittivity, lined up at the far atoms. As a check, HSE06 relaxed each state again in a cell of twice the area, without that search. A layer's band edges are calculated apart, in the same functional on a k-mesh, and lined up by the potential at its inner atoms. They are the bulk material's, and lack a thin layer's confinement, though a monolayer's are those of the lone sheet. A crystal's have r²SCAN's shift from spin–orbit coupling, which nothing else has, and a glass's lie in the tails of its bands. No energy has vibrations or temperature.", "known_errors": "Against 10 measured levels of dangling bonds at Si and SiC under SiO₂, HSE06 was 0.58 eV off on average (28% of the gap). That failed our check, as it did no better between like cases than predicting no change. On Si its +1/0 levels were on average 0.31 eV too low (28%), and its 0/−1 levels 0.13 eV too high (12%). On SiC those of a C adatom over a second-layer C, which may not be the measured centre, were 2.01 eV too high (62%). Against 46 measured levels of main-group defects in bulk crystals, placed in the middle of such stacks' channels, HSE06 gave a value for 43, and was 0.13 eV off on average (7% of the gap). That missed our marks, but beat predicting no change between like cases. Against 24 measured levels of transition metals placed likewise, HSE06 was 0.18 eV off on average (13% of the gap). That passed our check. Against 9 measured levels in insulators, which are less surely assigned, HSE06 gave a value for 7, and was 0.54 eV off on average (8% of the insulator's calculated gap), mostly too low. That missed our marks, but beat predicting no change between like cases. Against 36 measured valence offsets at insulators, HSE06 was 0.73 eV off on average (36% of their size), mostly too low. That missed our marks, but beat predicting no change between like cases. HSE06's isotropic hyperfine couplings were a median of 22% from 9 measured ones. That missed our marks, but beat predicting no change between like cases. This stack's HSE06 barrier for holes from GaSb into amorphous Al₂O₃, as a mean over its interfaces, is 0.21 eV (7%) over the median of 2 laboratories' measurements. A 4×4 k-mesh moved r²SCAN's formation energies of seven defects by up to 0.03 eV (about 1%) in a stack on Si that is 12 Å wide, and a Si vacancy's by 0.18 eV (about 5%) in one of 11 Å. The search for forms had one round unless the method says two, and it can miss a lower one, above all in a glass. After one round, a harder search put some charge over 0.1 eV lower in r²SCAN in 18 of 70 random defects, by 0.55 eV on average (19% of those formation energies) and up to 1.3. After two, a third round did so in 8 of 50 others, by 0.47 eV on average (23% of those formation energies) and up to 1.0. A state with fewer than two unpaired electrons had our DFT code's light search for lower electronic states, and its standard one lowered none of 180 such states. In 139 defects, VASP's r²SCAN levels on the same structures differed by 0.02 eV on average (0.8% of the first layer's HSE06 gap).", "notes": ["It was made by taking an H atom off, so its formation energy counts from the passivated site."], "conventions": "Edges, levels and orbitals count from each functional's own valence edge of GaSb, where that layer comes nearest to the defect. A formation energy has the Fermi level there, and exchanges atoms with H₂ molecules. Atoms keep their numbers in the clean stack. The near atoms' places count from the defect's centre, with z across the layers. Each is at its periodic image nearest that, so a bond may cross the cell's edge. An IAO charge is an atom's charge in our DFT code's intrinsic atomic orbitals. A distortion includes any shift of whole layers against each other, which so small a cell can exaggerate.", "the_site_in_the_clean_stack_in_HSE06": {"atoms": [{"atom": "H94", "bonds_angstrom": ["Ga 1.540"], "iao_charge": -0.13}, {"atom": "Ga82", "bonds_angstrom": ["H 1.540", "O 1.862", "Sb 2.723", "Sb 2.769"], "bond_angles_degrees": [101.8, 107.4, 107.7, 108.9, 114.6, 115.9], "iao_charge": 0.35}]}, "band_edges_eV": {"HSE06": {"GaSb": {"valence": 0.0, "conduction": 0.56}, "amorphous Al₂O₃": {"valence": -3.08, "conduction": 2.36}}, "HISS": {"GaSb": {"valence": 0.0, "conduction": 0.87}, "amorphous Al₂O₃": {"valence": -3.63, "conduction": 2.88}}, "TASK": {"GaSb": {"valence": 0.0, "conduction": 0.65}, "amorphous Al₂O₃": {"valence": -2.67, "conduction": 3.45}}, "r²SCAN": {"GaSb": {"valence": 0.0, "conduction": 0.21}, "amorphous Al₂O₃": {"valence": -2.42, "conduction": 1.96}}}, "lowest held charges as the Fermi level rises through the gap of GaSb": {"HSE06": ["+1", "−1"], "HISS": ["+1", "−1"], "TASK": ["+1", "0", "−1"], "r²SCAN": ["+1", "−1"]}, "charge_transition_levels": [{"charges": "+1/0", "eV": {"HSE06": 0.45, "HISS": 0.65, "TASK": 0.34, "r²SCAN": 0.13}, "against GaSb": {"in the gap": ["HSE06", "HISS", "TASK", "r²SCAN"]}, "in_HSE06": {"both_charges_can_be_the_lowest": false, "mass_weighted_distortion_angstrom_root_u": 9.7, "note": "The two charges differ in their bonds, so the distortion and any relaxation energy include that rebonding, which may have a barrier.", "from the edges of GaSb, eV": {"over_valence": 0.45, "under_conduction": 0.11}, "from the edges of amorphous Al₂O₃, eV": {"over_valence": 3.52, "under_conduction": 1.91}, "at the fixed atoms of charge 0": {"vertical_level_eV": -0.22, "relaxation_energy_eV": 0.67}, "eV in a cell of twice the area": 0.47}}, {"charges": "+1/−1", "eV": {"HSE06": 0.37, "HISS": 0.56, "TASK": 0.35, "r²SCAN": 0.13}, "against GaSb": {"in the gap": ["HSE06", "HISS", "TASK", "r²SCAN"]}, "in_HSE06": {"both_charges_can_be_the_lowest": true, "mass_weighted_distortion_angstrom_root_u": 14.3, "note": "The two charges differ in their bonds, so the distortion and any relaxation energy include that rebonding, which may have a barrier.", "from the edges of GaSb, eV": {"over_valence": 0.37, "under_conduction": 0.19}, "from the edges of amorphous Al₂O₃, eV": {"over_valence": 3.44, "under_conduction": 1.99}, "eV in a cell of twice the area": 0.39}}, {"charges": "0/−1", "eV": {"HSE06": 0.28, "HISS": 0.46, "TASK": 0.36, "r²SCAN": 0.12}, "against GaSb": {"in the gap": ["HSE06", "HISS", "TASK", "r²SCAN"]}, "in_HSE06": {"both_charges_can_be_the_lowest": false, "mass_weighted_distortion_angstrom_root_u": 6.0, "note": "The two charges differ in their bonds, so the distortion and any relaxation energy include that rebonding, which may have a barrier.", "from the edges of GaSb, eV": {"over_valence": 0.28, "under_conduction": 0.27}, "from the edges of amorphous Al₂O₃, eV": {"over_valence": 3.36, "under_conduction": 2.08}, "at the fixed atoms of charge 0": {"vertical_level_eV": 0.8, "relaxation_energy_eV": 0.52}, "eV in a cell of twice the area": 0.31}}], "U = E(q+1) + E(q−1) − 2E(q), in eV, by q": {"0": {"HSE06": -0.16, "HISS": -0.19, "TASK": 0.02, "r²SCAN": -0.01}}, "charge_states": [{"charge": "+1", "formation_energy_eV": {"HSE06": 0.18, "HISS": 0.12, "r²SCAN": 0.47}, "in_HSE06": {"net_spin_moment_mu_B": 0, "atoms": [{"atom": "Ga82", "bonds_angstrom": {"O89": 1.783, "Sb73": 2.618, "Sb74": 2.623}, "bond_angles_degrees": [117.1, 117.9, 119.8], "iao_charge": 0.49, "iao_charge_in_the_clean_stack": 0.35}, {"atom": "Ga87", "bonds_angstrom": {"O90": 1.941, "O99": 1.957, "Sb77": 2.661, "Sb76": 2.707}, "bond_angles_degrees": [94.3, 95.0, 98.7, 102.4, 132.6, 141.0], "iao_charge": 0.56, "iao_charge_in_the_clean_stack": 0.59}, {"atom": "O208", "bonds_angstrom": {"Al182": 1.712, "Al119": 1.752}, "bond_angles_degrees": [127.4], "iao_charge": -0.93, "iao_charge_in_the_clean_stack": -0.88}, {"atom": "O89", "bonds_angstrom": {"Ga82": 1.783, "Ga81": 1.825}, "bond_angles_degrees": [121.2], "iao_charge": -0.78, "iao_charge_in_the_clean_stack": -0.77}, {"atom": "Al173", "bonds_angstrom": {"O197": 1.815, "O155": 1.868, "O220": 1.871, "O150": 1.895, "O93": 1.941}, "iao_charge": 1.33, "iao_charge_in_the_clean_stack": 1.29}], "broken_bonds_angstrom": {"Ga87–O208": 2.73, "O89–Al173": 2.85}, "largest_move_of_a_host_atom_angstrom": {"within 5 Å": 0.64, "beyond": 0.23}, "included_correction_for_periodic_images_eV": 0.06, "near_atoms_angstrom": {"Ga82": [-0.02, 0.03, -0.81], "O89": [-1.08, -0.96, 0.24], "Sb74": [2.05, -1.17, -1.88], "Sb73": [-1.07, 2.12, -1.99], "Ga81": [-2.27, -2.14, -0.47], "O208": [1.65, 2.86, 0.28], "O193": [-1.48, 1.75, 2.48], "O115": [1.96, 1.23, 2.55], "Al119": [2.81, 1.78, 1.03], "O190": [3.5, 0.38, 0.32], "O155": [-1.01, -0.81, 3.42], "O134": [1.57, -2.11, 2.9], "Al213": [2.27, -0.46, 3.17], "Al173": [-2.49, -1.62, 2.62], "O150": [-3.45, -0.11, 1.98], "Al247": [-3.17, 1.58, 1.89], "Al202": [-1.33, 0.81, 3.98], "O93": [-3.23, -2.59, 1.12], "Al182": [0.9, 4.23, 0.98], "O220": [-1.36, -3.08, 2.91], "O99": [4.04, 3.08, 1.27], "O197": [-3.83, -1.54, 3.85], "Ga87": [4.03, 3.97, -0.47], "Sb76": [2.31, 5.01, -2.29], "Sb77": [5.29, 2.11, -1.89], "O90": [4.58, 5.69, 0.24]}}, "change of HSE06's formation energy in a cell of twice the area, eV": -0.01}, {"charge": "0", "formation_energy_eV": {"HSE06": 0.63, "HISS": 0.77, "r²SCAN": 0.6}, "in_HSE06": {"net_spin_moment_mu_B": 1, "atoms": [{"atom": "Ga82", "bonds_angstrom": {"O89": 1.877, "Sb74": 2.817, "Sb73": 2.861}, "bond_angles_degrees": [97.7, 113.6, 114.1], "iao_charge": 0.29, "iao_charge_in_the_clean_stack": 0.35}], "largest_move_of_a_host_atom_angstrom": {"within 5 Å": 0.18, "beyond": 0.04}, "hirshfeld_spins": {"Ga82": 0.38, "Sb74": 0.12, "Sb73": 0.1}, "hyperfine_couplings_MHz": [{"atom": "Ga82", "isotope": "Ga-69", "isotropic": 3063.1, "principal_values": [2996.5, 3004.7, 3188.1]}, {"atom": "Sb74", "isotope": "Sb-121", "isotropic": 660.6, "principal_values": [582.0, 590.9, 809.0]}, {"atom": "Sb73", "isotope": "Sb-121", "isotropic": 513.1, "principal_values": [452.1, 459.9, 627.3]}, {"atom": "Sb60", "isotope": "Sb-121", "isotropic": 90.9, "principal_values": [72.0, 74.9, 125.9]}], "localised_orbitals": [{"eV": -0.21, "spin": "up", "filling": 1.0, "share_on_the_near_atoms": 0.58, "largest_shares": {"Ga82": 0.27, "Sb74": 0.11, "Sb73": 0.09}}, {"eV": 0.81, "spin": "down", "filling": 0.0, "share_on_the_near_atoms": 0.52, "largest_shares": {"Ga82": 0.25, "Sb74": 0.09, "Sb73": 0.07, "O89": 0.04}}], "included_correction_for_periodic_images_eV": 0.0, "near_atoms_angstrom": {"Ga82": [0.0, 0.0, 0.0], "O89": [-1.3, -1.19, 0.64], "Sb74": [1.87, -1.18, -1.74], "Sb73": [-1.03, 1.96, -1.82], "Ga81": [-2.37, -2.21, -0.47], "O193": [-1.51, 1.72, 2.46], "O115": [2.02, 1.25, 2.54], "O190": [3.53, 0.35, 0.31], "Al119": [2.93, 1.77, 1.07], "O155": [-0.94, -0.8, 3.4], "O208": [1.95, 3.05, 0.28], "Al173": [-2.35, -1.55, 2.35], "O134": [1.6, -2.1, 2.89], "Al213": [2.29, -0.46, 3.15], "O150": [-3.46, -0.08, 1.87], "Al247": [-3.22, 1.61, 1.88], "Al202": [-1.31, 0.79, 3.95]}}, "change of HSE06's formation energy in a cell of twice the area, eV": 0.01, "higher_forms_without_the_electronic_search": {"r²SCAN": [{"eV_higher": 0.45, "net_spin_moment_mu_B": 1}]}}, {"charge": "−1", "formation_energy_eV": {"HSE06": 0.92, "HISS": 1.24, "r²SCAN": 0.73}, "in_HSE06": {"net_spin_moment_mu_B": 0, "atoms": [{"atom": "Ga82", "bonds_angstrom": {"O89": 1.909}, "iao_charge": 0.23, "iao_charge_in_the_clean_stack": 0.35}, {"atom": "Sb73", "bonds_angstrom": {"Ga83": 2.657, "Ga65": 2.657, "Ga68": 2.667}, "bond_angles_degrees": [97.2, 99.4, 110.0], "iao_charge": 0.07, "iao_charge_in_the_clean_stack": 0.12}, {"atom": "Sb74", "bonds_angstrom": {"Ga66": 2.616, "Ga85": 2.657, "Ga69": 2.704}, "bond_angles_degrees": [97.8, 101.4, 107.5], "iao_charge": 0.16, "iao_charge_in_the_clean_stack": 0.21}], "broken_bonds_angstrom": {"Sb73–Ga82": 3.25, "Sb74–Ga82": 3.04}, "largest_move_of_a_host_atom_angstrom": {"within 5 Å": 0.77, "beyond": 0.08}, "included_correction_for_periodic_images_eV": 0.04, "near_atoms_angstrom": {"Ga82": [0.17, -0.11, 0.57], "O89": [-1.35, -1.26, 0.75], "Sb73": [-0.91, 1.91, -1.74], "Sb74": [1.84, -1.15, -1.75], "Ga81": [-2.38, -2.19, -0.44], "O193": [-1.51, 1.74, 2.45], "O190": [3.55, 0.4, 0.3], "Al119": [2.95, 1.8, 1.08], "O115": [2.13, 1.34, 2.61], "O155": [-0.96, -0.8, 3.43], "O208": [1.98, 3.08, 0.29], "Al173": [-2.38, -1.56, 2.36], "Al213": [2.23, -0.44, 3.08], "O134": [1.57, -2.12, 2.89], "O150": [-3.48, -0.06, 1.9], "Al247": [-3.23, 1.63, 1.86], "Al202": [-1.32, 0.81, 3.94], "Ga65": [-2.4, 0.62, -3.53], "Ga83": [-2.8, 3.33, -0.54], "Ga66": [0.6, -2.54, -3.58], "Ga85": [3.27, -3.13, -0.69], "Ga69": [3.51, 0.35, -3.26], "Ga68": [0.42, 3.44, -3.47]}}, "change of HSE06's formation energy in a cell of twice the area, eV": 0.04}], "agreement_of_the_functionals": {"formation_energies_of_one_sign": "3 of 3"}, "run_times": ["r²SCAN relaxation in our DFT code, 9 runs (255 to 256 atoms): 137 to 1,474 s each on 16 vCPUs (AMD EPYC, Intel Xeon).", "search of the defect's forms with the learned potential PET-MAD (255 atoms): 180 s on 16 vCPUs (AMD EPYC).", "r²SCAN single point with a search for lower states in our DFT code, 4 runs (255 to 256 atoms): 99 to 227 s each on 32 vCPUs (AMD EPYC, Intel Xeon).", "r²SCAN rough single points on the proposed forms in our DFT code (255 atoms): 247 s on 16 vCPUs (Intel Xeon).", "HSE06 relaxation in our DFT code, 4 runs (255 to 256 atoms): 308 to 726 s each on 32 vCPUs (AMD EPYC, Intel Xeon).", "HSE06 single point with a search for lower states in our DFT code (256 atoms): 52 s on one H200.", "HSE06 single point with a search for lower states in our DFT code, 3 runs (255 atoms): 1,424 to 3,912 s each on 32 vCPUs (AMD EPYC, Intel Xeon).", "HISS single point with a search for lower states in our DFT code, 3 runs (255 atoms): 67 to 94 s each on one H100.", "HISS single point with a search for lower states in our DFT code (256 atoms): 76 s on one H200.", "TASK single point with a search for lower states in our DFT code, 3 runs (255 atoms): 19 to 22 s each on one H100.", "TASK single point with a search for lower states in our DFT code (256 atoms): 14 s on one H200.", "HSE06 single point with a search for lower states in our DFT code, 2 runs (255 atoms): 51 s each on one H100.", "r²SCAN relaxation in our DFT code (256 atoms): 31 s on one H100.", "HSE06 relaxation in our DFT code, 4 runs (511 to 512 atoms): 55 to 103 s each on one H100."]}